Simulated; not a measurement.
{"formula": "Ba3Ag2Al4", "space_group": "C2/m", "property": "plasma frequency and Fermi velocity", "method": {"name": "r²SCAN", "program": "The DFT code and BoltzTraP2 26.3.1", "known_error": "In our tests on 28 metals, its plasma frequencies missed the measured ones by 13% in the median and were mostly too high, most of all in the magnets Fe and FeSn, at 1.7 and 2.6 times the measured."}, "notes": ["BoltzTraP2 interpolated the bands from 614 irreducible k-points. The sums over the Fermi surface are at 300 K, without spin–orbit coupling. The plasma frequency is Drude's, unscreened. All electrons are taken to have one mean free path λ, which isn't calculated. Correlations that make electrons heavier are left out."], "values": {"plasma_frequency_eV": 2.41, "rms_fermi_velocity_1e5_m_per_s": 3.22, "resistivity_times_mean_free_path_1e-16_ohm_m2": 29.0, "lowest_plasma_frequency_eV": 1.8, "highest_plasma_frequency_eV": 3.13, "resistivity_times_mean_free_path_along_best_axis_1e-16_ohm_m2": 17.4, "resistivity_times_mean_free_path_along_worst_axis_1e-16_ohm_m2": 49.8}, "structure": {"cell": {"a": 12.379, "b": 4.555, "c": 10.838, "beta": 117.71}, "sites": [["Ba", "2a", 0, 0, 0], ["Ba", "4i", 0.4348, 0, 0.3067], ["Ag", "4i", 0.2823, 0, 0.7055], ["Al", "4i", 0.2033, 0, 0.4289], ["Al", "4i", 0.2615, 0, 0.9428]], "relaxed_in": "r²SCAN", "starting_structure": "a calculated one from the Alexandria database"}, "ground_state": {"method": "r²SCAN", "program": "dft", "energy_above_hull_meV_per_atom": 64, "magnetic_order": "none"}, "notes_on_the_results": {"notes": ["The plasma frequency is 3.13 eV along b, 2.09 at 8° from c and 1.80 at 8° from the normal to the bc plane, with a root mean square of 2.41. On their own k-mesh, these sums have 0.65 states per eV and atom at the Fermi level.", "The resistivity times λ is 17.4 × 10⁻¹⁶ Ω m² along b, 38.7 at 14° from c and 49.8 at 14° from the normal to the bc plane, with a harmonic mean of 29.0."]}, "run_times": {"this_property": ["r²SCAN single point with band energies, 5 runs (9 atoms, 200 k-points): from 10 s (bands at 224 k-points) to 19 s (bands at 614 k-points) on 16 vCPUs (AMD EPYC), summing to 69 s.", "BoltzTraP2, band interpolation and Boltzmann transport, 3 runs (9 atoms, 6 bands): from 3 s (85 irreducible k-points) to 3 s (614 irreducible k-points) on 4 vCPUs (AMD EPYC), summing to 9 s.", "Together these used 19 vCPU-minutes."]}}